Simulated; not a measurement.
{"formula": "Ba2VH6", "space_group": "Fm-3m", "property": "refractive index and optical absorption", "method": {"name": "r²SCAN by independent particles, moved to HSE06's gap, without excitons, local fields, phonons or spin–orbit coupling", "program": "dft", "known_error": "We have no test on magnets, and in our tests on 54 other crystals with direct gaps over 1.2 eV, it missed the refractive index measured below the gap by 3% on average."}, "notes": ["In a magnet one shift for all transitions is crude, and those within an ion's own shell, which colour many such crystals, are missing. Its magnetic order, with its orbitals, has less symmetry than the given structure, and so adds to any difference between polarisations. Domains, or warmth, would average that part out.", "HSE06 can open a false gap in a magnetic chalcogenide, pnictide or intermetallic compound of V, Cr, Fe, Co or Ni that is really a metal, or make a real gap far too wide: in one of our tests three times the measured one.", "The onsets share the error of HSE06's gap. In our tests on 44 magnetic insulators of 3d metals, HSE06 missed the measured gap, mostly an edge of absorption, by 0.7 eV on average, and was usually too wide.", "The remaining notes are on the crystal's structure and ground state.", "r²SCAN can choose the wrong magnetic order, or give one to a crystal that really has none."], "caution": "Some of these results are doubtful; see the notes after them.", "structure": {"cell": {"a": 8.101}, "sites": [["Ba", "8c", 0.25, 0.25, 0.25], ["V", "4a", 0, 0, 0], ["H", "24e", 0.2277, 0, 0]], "relaxed_in": "r²SCAN", "starting_structure": "a calculated one, made by putting other elements into a structure from the Materials Project or the Crystallography Open Database and relaxing it with the learned potential PET-OMat"}, "values": {"refractive_index_at_long_wavelengths": 1.99, "electronic_permittivity": 3.96, "refractive_index_at_589_nm": 2.06, "abbe_number": 16, "onset_of_direct_absorption_at_1_per_μm_eV": 3.24, "onset_above_band_gap_eV": 0.31, "onset_of_direct_absorption_at_10_per_μm_eV": 3.51, "direct_absorption_at_589_nm_per_μm": 0, "efficiency_of_an_ideal_solar_cell_0.5_μm_thick_by_direct_absorption_percent": 2.5}, "ground_state": {"method": "r²SCAN", "program": "dft", "energy_above_hull_meV_per_atom": 0, "magnetic_order": "antiferromagnetic"}, "notes_on_the_results": {"notes": ["Every transition is moved up by 1.07 eV, which makes the least direct gap 3.05 eV, as in HSE06. The band gap in HSE06 is 2.92 eV, and without phonons nothing is absorbed between the two.", "The transition across r²SCAN's least direct gap is forbidden or nearly so: its Kane energy 2|p|²/m is under 0.01 eV. The first transition at that point whose mean Kane energy is 1 eV or more lies 1.91 eV higher.", "The polarisations' onsets lie close together: their spread, from where one reaches 1 per μm to where all do, is 0.05 eV.", "Up to 10 eV, the mean ε₂, smoothed by 0.1 eV, has peaks of 1.5 at 3.6 eV, 5.7 at 7.4 eV and 5.7 at 8.4 eV.", "Sunlight (AM1.5G) offers 2.3 mA/cm² above the band gap of 2.92 eV, of which a film 500 nm thick on a mirror, with no reflection at its front, absorbs 1.0 by direct transitions. With only the radiative loss of a perfect absorber with that gap, a film's efficiency would be 2.5%.", "The order of its spins splits polarisations that the given structure makes alike, so the spread of the onsets is unsure, and the birefringence may owe something to that order.", "The remaining notes are on the crystal's structure and ground state.", "Without a U, the gap in r²SCAN of a compound with moments on an open d shell can be several times too narrow."]}, "run_times": {"this_property": ["HSE06 single point (18 atoms, 32 k-points, spin-polarised): 16 s on 16 vCPUs (AMD EPYC).", "r²SCAN single point with independent-particle optics (18 atoms, 216 k-points, 126 bands, k·p interpolation between the k-points, spin-polarised): 32 s on 16 vCPUs (AMD EPYC).", "r²SCAN single point with independent-particle optics (18 atoms, 216 k-points, 1 k-point for the optics, 57 empty bands, spin-polarised): 14 s on 16 vCPUs (AMD EPYC).", "Together these used 17 vCPU-minutes."]}}